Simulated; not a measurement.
{"material": "A free film of polar orthorhombic (Pca2₁) Hf0.5Zr0.5O2 with (101) faces, 8 layers of cations thick, at its crystal's own lattice, with 1 × (H2O taken up) on each face of the cell, with 1 × (H⁺ taken off on the polarisation's positive face and H⁺ added on its negative one) in the cell", "series": ["A free film of polar orthorhombic (Pca2₁) Hf0.5Zr0.5O2 with (101) faces, 8 layers of cations thick, at its crystal's own lattice, with n × (H2O taken up) on each face of the cell, with 1 × (H⁺ taken off on the polarisation's positive face and H⁺ added on its negative one) in the cell. What changes is the number n.", "A free film of polar orthorhombic (Pca2₁) Hf0.5Zr0.5O2 with (101) faces, 8 layers of cations thick, at its crystal's own lattice, with 1 × (H2O taken up) on each face of the cell. What changes is what cancels the polarisation's bound charge.", "A free film of a compound in the phase polar orthorhombic (Pca2₁) with (101) faces, 8 layers of cations thick, at its crystal's own lattice, with 1 × (H2O taken up) on each face of the cell, with 1 × (H⁺ taken off on the polarisation's positive face and H⁺ added on its negative one) in the cell. What changes is the compound."], "method": "Plane-wave PAW DFT in VASP 6.6.1, with static nuclei and a 600 eV cutoff, on a neutral periodic film of Zr8Hf8O34H4 with 14 Å of vacuum and a dipole correction. It was cut from the crystal's r²SCAN+rVV10 structure (indexed on a cell of 5.248, 5.039 and 5.061 Å at 90.0°, 90.2° and 90.0°), with a face of 5.039 × 7.304 Å at 90.0°. Hf and Zr fill alternate planes, which cross the film. Energies are on a 2×1 k-mesh that is shifted off Γ. Levels are on a 2×2 one with Γ, which can miss a band's edge, and so are HSE06's energies, as differences from r²SCAN+rVV10's. One-shot HSE06 is HSE06's energy and levels on r²SCAN+rVV10's orbitals, without self-consistency. There is no vibrational energy, substrate or electrode. The learned potential PET-MAD, with an electrostatic term of ours, relaxed 960 arrangements of a face on 1 cut of the crystal, with the inside held, and then 48 whole films. With its steps, r²SCAN+rVV10 relaxed 3 structures, and this is the lowest that keeps the phase. The others ended +0.11 and +0.12 eV from it. No larger cell was searched, and no other phase unless the film fell into it. Every atom was free, with no symmetry. The other functionals' values are single points on that structure and on its crystal's. By our own marks, a film keeps its phase if at most a twentieth of its middle layers' bonds break, as few are new, and as vectors they lie within 0.35 Å of the crystal's on average. A bond that moves by over 1.2 Å counts as broken.", "known_errors": ["We have no measured energy for this sort of ending.", "The crystals' ionisation energies in HSE06, one-shot or self-consistent, against 9 from photoemission on oxides and GaN: 7% off on average (our mark is 10%), and 3 are too large in size; the changes between them are 71% off (mark 50%), and 24 of 27 go the right way. This missed our marks.", "A search with twice the effort, from another seed, found a lower form, by over 0.02 J/m², in 3 of 34 films with an ending or moved ions that keep their phase. The largest gain was 0.09 J/m², or 8% of their mean surface energy.", "The records give the forms so found, but a film with no such start may have missed as much.", "With hydrogen on the faces, the levels depend on which of several nearly tied arrangements is lowest. In 33 of our first 94 watered films with several forms, those within 0.1 eV of each other differed by over 0.5 eV in the vacuum's step, and by up to 1.9 eV, or 30% of an ionisation energy.", "In PBEsol, Quantum ESPRESSO's energies for each area differ from VASP's by 1.1% on average, in 82 of our bare films.", "On average over the 306 of our bare Hf0.5Zr0.5O2 films that had both, one-shot HSE06 differs from self-consistent HSE06 by 0.2% in the energy for each area, +0.05 eV (+0.6%) in the ionisation energy and +0.13 eV (+2.4%) in the gap."], "doubts": ["Some of these results are doubtful; see the notes after them."], "thickness_at_the_crystal's_density_nm": 1.45, "r²SCAN+rVV10_phase": "Of the 81 bonds that its middle has as cut, it has broken 0, and it has made 0 new. As vectors they lie 0.11 Å from the crystal's. The coordination there is 6.8. So it keeps its phase.", "energies": {"about": "The film's energy over that of its crystal and the gases, for the area of its two faces, so it's their mean. The cell takes up 2 H2O, as free molecules at 0 K.", "surface_energy_J_per_m2": {"r²SCAN+rVV10": 1.054, "r²SCAN": 0.878, "PBEsol": 0.826, "LDA": 0.909, "one-shot HSE06": 0.851, "HSE06": 0.846, "spread_as_percent_of_the_main_value": 22}, "the_compound's_usual_phase": "monoclinic (P2₁/c)", "the_film's_energy_over_that_phase's_crystal_and_the_gases_meV_per_cation": {"r²SCAN+rVV10": 341.4, "r²SCAN": 306.7, "PBEsol": 292.5, "LDA": 304.2, "one-shot HSE06": 310.3, "HSE06": 309.5}, "its_own_crystal's_part_of_that_meV_per_cation": {"r²SCAN+rVV10": 38.7, "r²SCAN": 54.6, "PBEsol": 55.2, "LDA": 43.3, "one-shot HSE06": 66.1, "HSE06": 66.5}, "coverage": "2.72 × (H2O taken up) per nm²", "energy_of_the_change_from_the_bare_film_eV": {"for": "the whole cell", "r²SCAN+rVV10": -5.296, "r²SCAN": -4.93, "PBEsol": -4.619, "LDA": -5.271, "one-shot HSE06": -4.376, "HSE06": -4.361, "methods_agree_on_the_sign": "yes"}}, "r²SCAN+rVV10_stress": {"about": "The film's stress beyond its crystal's, as the mean of its two faces. It's positive where a face would shrink, and x is along the cell's first axis.", "surface_stress_N_per_m": {"xx": 0.66, "yy": 5.01, "xy": -0.75}}, "r²SCAN+rVV10_polarisation": {"the_crystal's_bound_charge_by_formal_charges": "0.87 e on each face of the cell (38 μC/cm²), positive on the bottom", "opposite_charge_of_the_moved_ions_e": 1, "cations'_mean_shift_against_the_anions_along_x_y_and_the_normal_A": {"in_the_crystal": [0.0, -0.211, -0.197], "in_the_film's_middle": [0.009, -0.236, -0.228]}, "about_that_shift": "The film's is the crystal's, plus the mean change in each middle cation's offset from the centre of the 8 anions that are its nearest in the unstrained crystal.", "that_shift_in_the_middle_along_the_crystal's_as_percent_of_it": 114}, "levels_eV": {"the_top's_vacuum_over_the_bottom's": {"r²SCAN+rVV10": 0.29, "r²SCAN": 0.3, "PBEsol": 0.26, "LDA": 0.24, "HSE06": 0.26}, "about_the_edges": "Against the vacuum beside each face. The film's own edges are its last filled and first empty levels, wherever in the film they lie. The crystal's edges are those of the bulk, placed by the mean potential at the middle layers' cations, so they leave out surface states and confinement.", "the_film's_own_edges": {"r²SCAN+rVV10": {"top": {"ionisation_energy": 6.55, "electron_affinity": 2.17}, "bottom": {"ionisation_energy": 6.26, "electron_affinity": 1.88}, "gap": 4.38}, "one-shot HSE06": {"top": {"ionisation_energy": 7.29, "electron_affinity": 1.71}, "bottom": {"ionisation_energy": 7.0, "electron_affinity": 1.43}, "gap": 5.58}, "HSE06": {"top": {"ionisation_energy": 7.21, "electron_affinity": 1.73}, "bottom": {"ionisation_energy": 6.95, "electron_affinity": 1.47}, "gap": 5.48}}, "the_crystal's_edges": {"r²SCAN+rVV10": {"top": {"ionisation_energy": 6.58, "electron_affinity": 2.08}, "bottom": {"ionisation_energy": 6.29, "electron_affinity": 1.79}, "gap": 4.5}, "one-shot HSE06": {"top": {"ionisation_energy": 7.33, "electron_affinity": 1.6}, "bottom": {"ionisation_energy": 7.04, "electron_affinity": 1.32}, "gap": 5.72}, "HSE06": {"top": {"ionisation_energy": 7.26, "electron_affinity": 1.63}, "bottom": {"ionisation_energy": 7.0, "electron_affinity": 1.37}, "gap": 5.63}}, "change_in_the_crystal's_ionisation_energy_from_the_bare_film_as_the_faces'_mean": {"r²SCAN+rVV10": -0.23, "one-shot HSE06": -0.23, "HSE06": -0.23, "methods_agree_on_the_sign": "yes"}}, "r²SCAN+rVV10_structure": {"about": "Coordinations are Hoppe's effective ones, with their weighted bond lengths. An anion's charge is Bader's, with its hydrogens'. A face's anions are those down to 1.2 Å under its outer layer of cations.", "space_group_within_0.05_A": "P1", "its_cut_leaves_two_like_faces": false, "the_crystal": {"coordination": 6.8, "bond_A": 2.139, "bader_charge_e": 2.67, "anions": ["4 O on 3 cations at 2.11 Å, -1.33 e", "4 O on 4 cations at 2.18 Å, -1.34 e"]}, "layers_of_cations_from_the_top": {"coordination": [5.7, 6.9, 6.8, 6.8, 6.7, 6.8, 6.7, 5.2], "bond_A": [2.098, 2.144, 2.139, 2.141, 2.142, 2.152, 2.169, 2.075], "bader_charge_e": [2.64, 2.68, 2.67, 2.67, 2.67, 2.68, 2.65, 2.61]}, "spacings_between_them_A": [1.734, 1.856, 1.799, 1.813, 1.827, 1.839, 1.648], "their_changes_from_the_crystal's_percent": [-4.6, 2.0, -1.0, -0.3, 0.5, 1.2, -9.3], "each_face's_anions_and_any_foreign_ones_inside": {"top": ["3 O on 3 cations at 2.13 Å, -1.32 e", "1 OH on 1 cation at 2.02 Å, -0.67 e", "2 OH on 2 cations at 2.18 Å, -0.70 e"], "bottom": ["1 O on 2 cations at 2.02 Å, -1.28 e", "3 O on 3 cations at 2.17 Å, -1.33 e", "1 OH on 2 cations at 2.22 Å, -0.70 e"]}, "cell_A": [[5.039, 0.0, 0.0], [0.0, 7.304, 0.0], [0.0, 0.0, 30.3]], "fractional_positions": {"H": "0.9614 0.2545 0.7694; 0.1022 0.9572 0.7223; 0.0619 0.5189 0.7160; 0.8030 0.1989 0.2306", "O": "0.8700 0.3317 0.7487; 0.9106 0.9624 0.7201; 0.0728 0.6027 0.6908; 0.4694 0.9957 0.6882; 0.5636 0.4837 0.6881; 0.0594 0.2315 0.6575; 0.4395 0.7357 0.6297; 0.9186 0.8485 0.6297; 0.5259 0.2475 0.6271; 0.9295 0.4929 0.5980; 0.5423 0.9882 0.5713; 0.0730 0.1131 0.5691; 0.4594 0.5058 0.5684; 0.0683 0.7519 0.5378; 0.4560 0.2471 0.5114; 0.9188 0.3768 0.5088; 0.5360 0.7629 0.5084; 0.9188 0.0135 0.4801; 0.5413 0.5033 0.4510; 0.0810 0.6407 0.4499; 0.4535 0.0246 0.4478; 0.0849 0.2718 0.4213; 0.9100 0.9140 0.3924; 0.4579 0.7702 0.3921; 0.5473 0.2787 0.3846; 0.9140 0.5411 0.3654; 0.0792 0.1963 0.3333; 0.4436 0.5554 0.3297; 0.5443 0.0244 0.3245; 0.0967 0.8384 0.3125; 0.8588 0.5439 0.2792; 0.4014 0.3179 0.2659; 0.8746 0.1484 0.2573; 0.3512 0.8246 0.2412", "Hf": "0.7291 0.2201 0.6926; 0.2711 0.4712 0.6349; 0.7296 0.7276 0.5727; 0.2662 0.9893 0.5133; 0.7315 0.2455 0.4524; 0.2699 0.5033 0.3950; 0.7478 0.7666 0.3390; 0.2479 0.0544 0.2759", "Zr": "0.7123 0.7524 0.6824; 0.2675 0.0066 0.6256; 0.7321 0.2636 0.5654; 0.2639 0.5199 0.5060; 0.7320 0.7819 0.4472; 0.2681 0.0441 0.3840; 0.7223 0.3161 0.3185; 0.2402 0.5968 0.2729"}}, "notes_on_the_results": {"doubts": ["The bare film that its change counts from is only metastable, 0.21 J/m² over one that has left the phase, in r²SCAN+rVV10."]}, "run_times": ["a crystal's r²SCAN+rVV10 relaxation in VASP, with steps from PET-MAD, 2 runs (12 atoms): 255 to 281 s each on 16 vCPUs (AMD EPYC, Intel Xeon).", "a search of the faces with the learned potential PET-MAD, 5 runs (48 to 54 atoms): 270 to 918 s each on 16 vCPUs (AMD EPYC, Intel Xeon).", "a film's r²SCAN+rVV10 relaxation in VASP, with steps from PET-MAD, 8 runs (48 to 54 atoms): 386 to 1,364 s each on 16 vCPUs (AMD EPYC, Intel Xeon).", "relaxations with the learned potential PET-MAD, 5 runs (48 to 54 atoms): 35 to 87 s each on 8 vCPUs (AMD EPYC, Intel Xeon).", "a film's single points in VASP, in r²SCAN+rVV10, r²SCAN, PBEsol and the LDA, with Bader's charges by critic2, 2 runs (48 to 54 atoms): 680 to 1,227 s each on 16 vCPUs (AMD EPYC, Intel Xeon).", "a film's one-shot HSE06 single point in VASP, after one in r²SCAN+rVV10, 2 runs (48 to 54 atoms): 612 to 1,002 s each on 16 vCPUs (AMD EPYC).", "a film's HSE06 single point in VASP, after one in r²SCAN+rVV10, 2 runs (48 to 54 atoms): 5,408 to 5,591 s each on 32 vCPUs (AMD EPYC, Intel Xeon).", "a crystal's single points in VASP, in r²SCAN+rVV10, r²SCAN, PBEsol and the LDA, with Bader's charges by critic2 (12 atoms): 143 s on 8 vCPUs (Intel Xeon).", "a crystal's one-shot HSE06 single point in VASP, after one in r²SCAN+rVV10, 3 runs (12 atoms): 174 to 288 s each on 8 vCPUs (AMD EPYC).", "a crystal's HSE06 single point in VASP, after one in r²SCAN+rVV10, 3 runs (12 atoms): 929 to 1,161 s each on 32 vCPUs (AMD EPYC).", "a crystal's single points in VASP, in r²SCAN+rVV10, r²SCAN, PBEsol and the LDA, with Bader's charges by critic2, 2 runs (12 atoms): 169 to 322 s each on 16 vCPUs (AMD EPYC).", "a molecule's r²SCAN+rVV10 relaxation in VASP, and its single points in the other functionals (3 atoms): 457 s on 16 vCPUs (AMD EPYC)."]}